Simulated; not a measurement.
{"formula": "BaHgSe2", "space_group": "Pmc2_1", "property": "the gap and the moments in HISS, a hybrid with two range separations", "method": {"name": "a middle-range hybrid, starting from the crystal as relaxed in r²SCAN+rVV10", "program": "dft", "run_in": "HISS", "in_general": "HISS has exact exchange only at middle range (Lucero et al., 2012). Spin–orbit coupling and zero-point motion are left out. Allowing for those, in our tests it usually beat HSE06 in main-group semiconductors above 1.5 eV (tetrahedral ones mostly within 0.3), copper and silver halides, and wide-gap ionic crystals, though there it stays too narrow. Narrower gaps were too wide, and transition-metal oxides' by up to 3 eV. The DFT code gives the levels and the moments, and our own scripts find the band edges among them.", "caveats": ["The authors of HISS fitted its three parameters partly to the band gaps of a small set of solids, and this crystal may have been among them."]}, "notes": ["The DFT code calculated the crystal as relaxed in r²SCAN+rVV10, with no atom moved, in HISS, which has exact exchange only at middle range, on PBE: at most 36%, where two electrons are 0.8 Å apart, and none where they meet or are far apart."], "structure": {"cell": {"a": 4.374, "b": 14.906, "c": 7.608}, "sites": [["Ba", "2a", 0, 0.1012, 0], ["Ba", "2a", 0, 0.3916, 0.3201], ["Hg", "2b", 0.5, 0.1433, 0.5066], ["Hg", "2b", 0.5, 0.3515, 0.8395], ["Se", "2a", 0, 0.2263, 0.621], ["Se", "2b", 0.5, 0.0164, 0.2755], ["Se", "2b", 0.5, 0.2603, 0.1116], ["Se", "2b", 0.5, 0.4701, 0.6113]], "relaxed_in": "r²SCAN+rVV10", "starting_structure": "a measured one from the Crystallography Open Database"}, "values": {"band_gap_by_HISS_in_eV": 1.83, "excess_of_the_least_direct_gap_over_the_band_gap_by_HISS_in_eV": 0.06}, "notes_on_the_results": {"notes": ["Band gap (HISS): 1.83 eV, indirect, from a point near k = (0.05, 0, 0) to the zone-boundary point k = (0, 0.5, 0). At their nearest, the two edges' k-points lie 0.22 Å⁻¹ apart. The least direct gap is 1.89 eV, at the zone-boundary point k = (0, 0.5, 0). r²SCAN+rVV10's own gap is 1.16 eV, and its least direct gap is 1.20 eV. Here k is in the reciprocal axes of the conventional cell."]}, "run_times": {"this_calculation": ["HISS single point with band energies (16 atoms, 30 k-points, bands at 6 k-points): 4.0 min on 32 vCPUs (AMD EPYC)."]}}